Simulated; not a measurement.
{"formula": "Sb2Te2Se", "space_group": "R3m", "property": "Seebeck coefficient against doping and temperature", "of": {"carriers": "electrons"}, "method": {"name": "Boltzmann equation at a constant relaxation time, on r²SCAN's bands with spin–orbit coupling and without rVV10", "program": "The DFT code and BoltzTraP2 26.3.1", "known_error": "In our tests on 18 doped crystals with gaps under 1 eV in r²SCAN, it missed 76 measured coefficients by 24 μV/K in the median, and nine in ten by under 100. Our checks add no k-points between the lines that a note describes, so a value can occasionally be off by several times what they show, above all where many bands cross near an edge, as in a supercell."}, "notes": ["Each mass is that of one parabolic band with as many electrons and the same conductivity or Seebeck coefficient. Those are of the electrons alone, and count the undoped crystal's own among them.", "The values without an axis are for grains of all orientations side by side.", "While one sign of carrier conducts, the coefficient depends on how the relaxation time changes with energy, and not on its length. The second set of values has scattering in proportion to the density of states, which in doped crystals missed measurements by more, nearly always falling short, and sometimes had the wrong sign.", "Doping only moves the Fermi level in the static crystal's bands, which is crude at 10²¹ per cm³. Phonon drag and polarons are left out, and whether the crystal can be so doped or so heated isn't calculated.", "The remaining notes are on the crystal's structure and ground state.", "The ground state's two gaps alone don't show whether spin–orbit coupling has inverted the bands.", "Without spin–orbit coupling, a narrow gap in r²SCAN+rVV10 of a compound of Sb, Te, Hg or Tl can be too wide as well as too narrow.", "With spin–orbit coupling a gap in r²SCAN+rVV10 is usually too narrow, unless the bands are inverted, so it needn't be nearer the real one than the gap without."], "caution": "Some of these results are doubtful; see the notes after them.", "values": {"net_doping_per_cm3": [1e+18, 1e+19, 1e+20, 1e+21], "seebeck_coefficient_microvolt_per_K": {"300 K": [-276, -148, -80, -50], "600 K": [-20, -213, -151, -87], "900 K": [2, -69, -205, -119]}, "seebeck_coefficient_with_scattering_by_density_of_states_microvolt_per_K": {"300 K": [-207, -50, -19, -17], "600 K": [-88, -110, -36, -17], "900 K": [-60, -74, -64, -23]}, "seebeck_coefficient_by_axis_microvolt_per_K": {"a": {"300 K": [null, -147, -79, -46], "600 K": [-42, -216, -148, -81], "900 K": [-20, -87, -200, -111]}, "c": {"300 K": [null, null, -85, -69], "600 K": [null, -182, -177, -117], "900 K": [118, 32, -241, -156]}}, "conductivity_over_relaxation_time_1e18_per_ohm_m_s": {"300 K": [null, 1.4, 9.2, 71], "600 K": [0.72, 1.3, 8.6, 69], "900 K": [2.8, 2.9, 8.3, 65]}, "conductivity_over_relaxation_time_by_axis_1e18_per_ohm_m_s": {"a": {"300 K": [null, 1.9, 12, 89], "600 K": [0.95, 1.7, 11, 85], "900 K": [3.6, 3.8, 11, 80]}, "c": {"300 K": [null, null, 2.9, 36], "600 K": [0.28, 0.38, 2.8, 36], "900 K": [1.3, 1.3, 3.1, 36]}}, "undoped_seebeck_coefficient_microvolt_per_K": {"300 K": null, "600 K": 28, "900 K": 11}, "undoped_seebeck_coefficient_with_scattering_by_density_of_states_microvolt_per_K": {"300 K": -47, "600 K": -74, "900 K": -58}, "undoped_seebeck_coefficient_by_axis_microvolt_per_K": {"a": {"300 K": null, "600 K": 4, "900 K": -11}, "c": {"300 K": null, "600 K": 182, "900 K": 127}}, "undoped_conductivity_over_relaxation_time_1e18_per_ohm_m_s": {"300 K": null, "600 K": 0.71, "900 K": 2.8}, "undoped_conductivity_over_relaxation_time_by_axis_1e18_per_ohm_m_s": {"a": {"300 K": null, "600 K": 0.93, "900 K": 3.5}, "c": {"300 K": null, "600 K": 0.29, "900 K": 1.4}}, "undoped_carriers_of_each_sign_per_cm3": {"300 K": 1.3e+17, "600 K": 3.3e+18, "900 K": 1.7e+19}, "fermi_level_above_the_conduction_band_bottom_eV": {"300 K": [-0.02, 0.06, 0.19, 0.46], "600 K": [-0.05, 0.01, 0.16, 0.44], "900 K": [-0.04, -0.02, 0.12, 0.42]}, "conductivity_mass_in_electron_masses": {"300 K": [null, 0.21, 0.31, 0.4], "600 K": [0.25, 0.26, 0.33, 0.41], "900 K": [0.32, 0.32, 0.35, 0.43]}, "seebeck_mass_in_electron_masses": {"300 K": [0.2, 0.28, 0.6, 1.7], "600 K": [0.41, 0.44, 0.67, 1.5], "900 K": [0.67, 0.69, 0.84, 1.5]}, "highest_power_factor_over_relaxation_time_1e10_W_per_m_K2_s": {"300 K": null, "600 K": 52, "900 K": 93}, "doping_at_that_power_factor_per_cm3": {"300 K": null, "600 K": 1e+21, "900 K": 1e+21}, "seebeck_coefficient_at_that_power_factor_microvolt_per_K": {"300 K": null, "600 K": -87, "900 K": -119}, "with_a_coefficient_of_at_least_100_microvolt_per_K": {"highest_power_factor_over_relaxation_time_1e10_W_per_m_K2_s": {"300 K": null, "600 K": 45}, "doping_at_that_power_factor_per_cm3": {"300 K": null, "600 K": 6e+20}, "seebeck_coefficient_at_that_power_factor_microvolt_per_K": {"300 K": null, "600 K": -101}}, "gap_of_these_bands_eV": 0.16}, "structure": {"cell": {"a": 4.202, "c": 30.187}, "sites": [["Sb", "3a", 0, 0, 0], ["Sb", "3a", 0, 0, 0.1995], ["Te", "3a", 0, 0, 0.3906], ["Te", "3a", 0, 0, 0.5986], ["Se", "3a", 0, 0, 0.8178]], "relaxed_in": "r²SCAN+rVV10", "starting_structure": "a calculated one from the Alexandria database"}, "ground_state": {"method": "r²SCAN+rVV10", "program": "dft", "energy_above_hull_meV_per_atom": 30, "magnetic_order": "none"}, "notes_on_the_results": {"notes": ["The undoped crystal's own electrons and holes change the coefficient by 10 μV/K or more up to 10¹⁸ per cm³ at 300 K, up to 10¹⁹ at 600 K and up to 10²⁰ at 900 K, and the second set's often at heavier doping and lower temperature too. Those values, of which some even have their sign reversed, hang on the gap, and on giving electrons and holes the same relaxation time. r²SCAN usually makes a gap too narrow. HSE06 gives these bands a gap of 0.28 eV.", "The bands have a gap of 0.16 eV, against a gap of 0.46 eV without spin–orbit coupling.", "Within 0.3 eV of their bottom, the conduction bands have minima at a point near k = (0.01, 0.01, 0.03) (one valley, in one spin–orbit branch), at a point near k = (0, 0.09, 1.16) (6 valleys, in one spin–orbit branch, 0.12 eV higher), at a point near k = (0, 0.08, 1.17) (6 valleys, in one spin–orbit branch, 0.21 eV higher) and at a point near k = (0.12, 0.12, 0) (6 valleys, in one spin–orbit branch, 0.29 eV higher). Here k is in the reciprocal axes of the conventional cell. Valleys with a barrier of under 15 meV between them count as one. Where the coupling parts the spins, a valley that is named for a point may lie beside it. Where two bands cross, the interpolation can make the crossing look like a valley.", "The sums count the calculated bands' states within 1.2 eV of the band edges, with BoltzTraP2's limit on the Fermi function's argument (fd._FD_XMAX) set to 60. For the second set, our script finds the mean squared velocity at each energy in bins of 0.005 meV, on up to eight randomly shifted k-meshes.", "BoltzTraP2 interpolated the bands from 1,655 k-points that symmetry leaves distinct, and misses further points near the edges by about 2 meV. The crystal's lattice planes lie up to 10.1 Å apart, so each k-point near a band edge was put on a line of 16 across the zone, at right angles to those planes. As a check, the sums were repeated with lines of half as many, and with a Fourier series that is smoother from one line to the next, and on a coarser mesh of the interpolated bands, each time with other random shifts. That changes the given tables of Seebeck coefficients and conductivities by 5% or less, with a coefficient's size taken as at least 86 μV/K and at most 500. Any that it changes by over 5%, or doesn't give, is null, as is an axis's coefficient wherever its conductivity is. So is any mass or power factor that rests on one, or itself changes by over 10%, or whose best doping isn't settled.", "The undoped values hang on the gap, and the coefficient above all on the assumption that electrons and holes have the same relaxation time. At 600 and 900 K the two sets disagree even in its sign, so the bands alone don't settle it.", "The highest power factor is sought among the dopings of 10¹⁷ to 10²¹ per cm³ that give the coefficient the carriers' own sign, and leave the Fermi level within 0.5 eV of the gap. At 600 and 900 K it is still rising at one of those limits. At 600 K its coefficient is under 100 μV/K in size, so the carriers' own conduction of heat would leave a poor thermoelectric.", "The remaining notes are on the crystal's structure and ground state.", "The crystal lies 30 meV per atom above another structure of this formula, a measured one (COD 9007591) in space group R-3m."]}, "run_times": {"this_property": ["r²SCAN single point, 2 runs (5 atoms): 7 s (100 k-points) and 11 s (338 k-points) on 4 vCPUs (AMD EPYC).", "r²SCAN single point with band energies, 4 runs (5 atoms, 169 k-points): from 7 s (bands at 11 k-points) to 15 s (bands at 88 k-points) on 4 vCPUs, summing to 42 s.", "r²SCAN+SOC single point with band energies, 4 runs (5 atoms, 121 k-points): from 10 s (bands at 32 k-points) to 26 s (bands at 139 k-points) on 16 vCPUs (AMD EPYC), summing to 69 s.", "r²SCAN+SOC single point with band energies, 6 runs (5 atoms, 121 k-points): from 2.4 min to 2.9 min (both of those: bands at 221 k-points) on 4 vCPUs (Intel Xeon), summing to 16 min.", "BoltzTraP2, band interpolation and Boltzmann transport, 4 runs (5 atoms, 14 bands): from 64 s to 2.3 min (both of those: 1,655 irreducible k-points) on 4 vCPUs, summing to 6.5 min.", "BoltzTraP2, band interpolation and search for valleys (5 atoms, 14 bands, 334 irreducible k-points): 16 s on 4 vCPUs (AMD EPYC).", "Together these used 1.9 vCPU-hours."]}}